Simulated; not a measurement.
{"formula": "Fe3(BO3)F3", "space_group": "P6_3/m", "property": "Bader charges", "method": {"name": "r²SCAN+U (U = 2.5 eV on Fe), with Bader's analysis of the density", "program": "our DFT code", "known_error": "In our tests on over 100 crystals, our DFT code's and VASP's mean charges of an element differed by 0.01 e in the median, and by about 0.3 e at most, in perchlorates, where our DFT code's match a calculation with all the electrons."}, "notes": ["A Bader charge is not an oxidation state: in a salt it's usually smaller, and in an alloy it also counts how the atoms share the space.", "Our own script averages the atoms' charges, and gives any maximum of the density on a bond between two like atoms of a non-metal or metalloid to those atoms.", "The remaining notes are on the crystal's structure and ground state.", "In our tests on oxides, the gap in r²SCAN with a U missed measured ones by 0.5 eV on average, and was about as often too wide as too narrow.", "r²SCAN+U can choose the wrong magnetic order, or give one to a crystal that really has none."], "caution": "The crystal's structure or ground state is in some doubt; see the notes after the results.", "structure": {"cell": {"a": 8.887, "c": 3.342}, "sites": [["Fe", "6h", 0.3691, 0.0306, 0.25], ["B", "2c", "1/3", "2/3", 0.25], ["O", "6h", 0.1553, 0.6007, 0.25], ["F", "6h", 0.2947, 0.2064, 0.25]], "relaxed_in": "r²SCAN+U (U = 2.5 eV on Fe)", "starting_structure": "a calculated one from the Open Quantum Materials Database"}, "values": {"mean_charges_e": {"Fe": 1.55, "B": 2.41, "O": -1.55, "F": -0.8}, "mean_basin_volumes_Å3": {"Fe": 9.7, "B": 1.6, "O": 13.3, "F": 13.6}}, "ground_state": {"method": "r²SCAN+U", "program": "our DFT code", "energy_above_hull_meV_per_atom": 0, "magnetic_order": "antiferromagnetic"}, "notes_on_the_results": {"notes": ["The basins leave out 3% of the cell, where the density is under 0.001 electrons per bohr³.", "The remaining notes are on the crystal's structure and ground state.", "The lowest calculated mixture of competing phases rests on the fitted energy of Fe, with which that metal's compounds are usually off by 0.1 eV for each of its atoms, and seldom by over 0.3. Alloys and other metal-rich compounds of Fe are left out in r²SCAN+U, and one of them might lower the mixture."]}, "run_times": {"this_property": ["Our DFT code, r²SCAN+U single point with Bader charges (20 atoms, 275 k-points, spin-polarised): 42 s on 16 vCPUs (AMD EPYC)."]}}